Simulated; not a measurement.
{"material": "amorphous Ga₂O₃", "defect": "In in place of Ga", "method": "These results are calculated by density functional theory, in the hybrid HSE06 unless a key names another functional. The film is modelled by 6 periodic cells, with no surface, which were chosen from 8 for a low energy and a wide gap. First the learned potential PET-MAD-S 1.6 quenched them from the melt at about 50 K/ps, with springs to keep hot anions from pairing. r²SCAN then aged each by keeping whichever of over 100 local disturbances lowered it, and r²SCAN+rVV10 relaxed it to zero stress. Plain r²SCAN then relaxed its atoms once more. Each site is a random Ga atom of a cell. The film only relaxes about the defect, and isn't melted or annealed with it, so an impurity that was there during growth may be bonded otherwise. Our plane-wave PAW DFT code relaxed each charge at fixed volume and spin, first in r²SCAN (500 eV) from distorted starts and from the neighbouring charges' structures, and then in HSE06 (450 eV) from the best of those, at the k-point (¼, ¼, ¼), with Γ too for the band edges. Spin–orbit coupling and zero-point motion are left out. Charged cells have Kumagai and Oba's correction, and vertical levels that of Gake et al., both in our own code, with the film's dielectric constants from perturbation theory in r²SCAN, at Γ in one to three of its cells.", "known_error": "In our tests, mostly on vacancies, H and main-group guests in oxides and nitrides, a site's thermodynamic level in HSE06 moved by 0.05 eV in VASP at the same structures (root mean square), by 0.2 in a cell four times as large, and by 0.2 with 60% more starts, which moved a mean of six sites by 0.1. Most hardly moved, and a few by 1 eV or more. Those starts moved HSE06's vertical levels by 0.4 eV, and formation energies in both HSE06 and r²SCAN by 0.2, apart from two sites in Si₃N₄. Where we compared them, HSE06's gaps of such cells lay from about 1.5 eV under measured ones (SiO₂ and AlN) to about 1 over (Nb₂O₅), so whether a level near an edge is in a real film's gap isn't settled.", "check_against_measurements": "In HSE06, eleven vertical levels in amorphous oxides were 0.9 eV from measured absorption, photoemission and detrapping energies (root mean square), which misses our bar of 0.6, though an absorption also has the attraction that these leave out. The error in a change was 1.2 eV, against 2.1 for predicting none. HSE06's thermodynamic levels in two silicate glasses failed against redox potentials in melts: under 80% of pairs were in order, and changes were worse than predicting none. A melt compensates each charge and these cells don't, and the errors follow the defect's charge, by about 1 eV for each unit.", "definitions": "A level is the Fermi level at which two relaxed charges are equal in energy, whatever barrier lies between them. A vertical level keeps the atoms of its first charge, and has no attraction between electron and hole. Each method's edges are its own highest filled and lowest empty levels of the same cell with nothing added. They can be tail states, and they and the film's own traps can lie on the miscoordinated atoms that a fast quench leaves. U is the level at which a charge gains an electron less that at which it loses one. It is given only at sites where every carrier is on or beside the defect, and the spin on the In changes in both steps with no bond between anions made or broken, so its mean needn't be the difference of the mean levels. A carrier counts as spread if under about half of it lies in a sphere of 15 atoms' volume. So small a cell can't hold a shallow, hydrogen-like state. A state with no unpaired electron is spin-restricted. Each method has its own state of each charge, which is the lowest that it found, except that one with a spread carrier has to be 0.7 eV lower to count, and one with a carrier trapped elsewhere 0.5 eV. Charges that weren't tried can be lower, as the film itself can trap further carriers. A bond is any contact within 0.45 Å of the covalent radii's sum that no third atom bridges at over 80°. Formation energies have the Fermi level at the method's own valence edge, and exchange atoms with tetragonal In and α-Ga. They leave out what the glass itself gained, where undoing the defect shows a gain. If the In held all the change, its formal valence would be the charge plus 3. An atom's spin or share is that in its Voronoi cell.", "charges_tried": ["+1", "0", "−1", "−2"], "site": "3 of 6", "place_angstrom": [1.24, 3.4, 8.19], "bonds_of_the_Ga_that_was_there_in_r2scan": "O at 1.79, O at 1.82, O at 1.88, O at 1.93 Å", "the_host_cells_atoms_by_number_of_bonds_in_r2scan": {"Ga": {"4": 22, "5": 18, "6": 2}, "O": {"2": 3, "3": 56, "4": 4}}, "structure_before_relaxing_made_from_the_r2scan_host": {"lattice_angstrom": [[10.806, -0.07, -0.035], [-0.07, 10.583, -0.112], [-0.035, -0.112, 10.745]], "positions_angstrom": {"Ga1": [9.25, 9.66, 7.67], "Ga2": [9.23, 6.94, 7.1], "Ga3": [9.33, 4.71, 9.43], "Ga4": [7.07, 9.95, 10.01], "Ga5": [5.19, 6.93, 9.35], "Ga6": [2.98, 9.05, 2.95], "Ga7": [3.52, 6.32, 3.69], "Ga8": [4.7, 2.98, 5.58], "Ga9": [5.3, 7.41, 1.64], "Ga10": [4.58, 8.32, 5.96], "Ga11": [6.98, 2.64, 0.25], "Ga12": [6.96, 1.22, 7.16], "Ga13": [1.47, 4.55, 2.58], "Ga14": [0.19, 9.32, 2.29], "Ga15": [6.44, 6.15, 4.71], "Ga16": [2.56, 6.43, 0.53], "Ga17": [10.35, 1.29, 6.19], "Ga18": [8.07, 5.56, 0.99], "Ga19": [10.37, 1.89, 3.12], "Ga20": [6.03, 4.12, 8.46], "Ga21": [1.74, 10.31, -0.12], "Ga22": [2.32, 7.9, 8.3], "Ga23": [3.61, 5.46, 6.91], "Ga24": [7.68, 8.98, 5.11], "Ga25": [8.5, 3.92, 6.48], "Ga26": [1.06, 5.81, 5.72], "Ga27": [9.66, 6.29, 3.71], "Ga28": [7.96, 0.65, 2.39], "Ga29": [4.7, 3.48, 2.39], "Ga30": [4.65, 10.1, 8.8], "Ga31": [5.39, 0.29, 4.36], "Ga32": [8.11, 8.37, 2.28], "Ga33": [7.47, 3.68, 3.42], "Ga34": [2.36, 1.11, 4.75], "Ga35": [1.15, 9.05, 5.66], "Ga36": [2.24, 0.47, 7.78], "Ga37": [9.81, 0.41, 0.25], "Ga38": [1.0, 3.13, 0.18], "Ga39": [4.85, 0.37, 1.41], "Ga40": [10.54, 7.56, 10.1], "Ga41": [3.93, 2.06, 10.05], "O42": [7.3, 3.02, 7.6], "O43": [4.03, 2.16, 1.29], "O44": [7.8, 7.31, 4.15], "O45": [8.97, 5.25, 7.72], "O46": [2.43, 10.4, 5.97], "O47": [5.88, 9.41, 5.22], "O48": [7.6, 4.71, 5.08], "O49": [1.52, 7.55, 6.65], "O50": [6.42, -0.01, 8.35], "O51": [4.71, 4.01, 7.12], "O52": [0.65, 1.14, 10.65], "O53": [0.64, 2.98, 2.08], "O54": [6.47, 5.82, 8.82], "O55": [2.88, 5.59, 5.24], "O56": [3.67, 0.01, 10.57], "O57": [6.49, 3.72, 1.75], "O58": [2.41, 3.07, 9.69], "O59": [0.94, 1.73, 7.51], "O60": [1.57, 7.26, 9.98], "O61": [0.52, 1.32, 4.57], "O62": [8.13, 8.39, 6.76], "O63": [10.63, 9.95, 6.46], "O64": [3.3, 4.61, 2.74], "O65": [6.13, 0.89, 2.8], "O66": [9.85, 7.72, 2.46], "O67": [3.65, 0.28, 3.68], "O68": [5.66, 8.67, 9.78], "O69": [8.1, 9.8, 3.56], "O70": [9.49, 6.14, 10.61], "O71": [8.54, 1.73, 0.84], "O72": [4.73, 9.13, 1.98], "O73": [5.32, 6.62, 6.1], "O74": [4.41, 6.54, 0.26], "O75": [7.93, 4.1, 10.45], "O76": [6.15, 0.88, 0.12], "O77": [3.61, 6.48, 8.43], "O78": [10.01, 7.96, 8.4], "O79": [10.68, 3.52, 9.43], "O80": [7.88, 9.71, 0.99], "O81": [1.64, 4.89, 7.27], "O82": [8.57, 0.55, 6.6], "O83": [5.33, 6.34, 3.2], "O84": [2.98, 2.71, 5.21], "O85": [10.66, 9.24, 0.26], "O86": [1.43, 5.0, 0.78], "O87": [1.9, 9.82, 1.63], "O88": [10.09, 0.29, 2.22], "O89": [3.86, 1.15, 8.33], "O90": [1.13, 9.03, 3.87], "O91": [0.55, 5.44, 3.86], "O92": [7.11, 7.12, 1.27], "O93": [5.56, 3.56, 4.05], "O94": [5.72, 1.45, 5.79], "O95": [3.53, 8.1, 4.49], "O96": [8.68, 5.05, 2.66], "O97": [2.68, 7.2, 2.23], "O98": [8.57, 2.17, 3.53], "O99": [9.99, 3.09, 6.06], "O100": [3.92, 8.87, 7.59], "O101": [8.78, 10.36, 9.31], "O102": [1.69, 9.66, 8.81], "O103": [5.48, 3.07, 9.85], "O104": [10.1, 6.5, 5.55], "In105": [1.24, 3.4, 8.19]}}, "gap_in_hse06_ev": 3.79, "gap_in_r2scan_ev": 2.62, "levels": [{"charges": "+1/0", "above_valence_edge_in_hse06_ev": 0.4, "below_conduction_edge_in_hse06_ev": 3.39, "above_valence_edge_in_r2scan_ev": -0.19, "notes_on_hse06": ["Here the spin changes on the atoms beside the In, and hardly on the In itself."]}, {"charges": "0/−1", "above_valence_edge_in_hse06_ev": 4.51, "below_conduction_edge_in_hse06_ev": -0.72, "above_valence_edge_in_r2scan_ev": 3.54, "notes_on_hse06": ["Here it lies above the conduction edge, so charge −1 is at best metastable."]}, {"charges": "−1/−2", "above_valence_edge_in_hse06_ev": 3.23, "below_conduction_edge_in_hse06_ev": 0.56, "above_valence_edge_in_r2scan_ev": 2.46, "notes_on_hse06": ["Here neither charge is the lowest anywhere in the gap."]}, {"charges": "0/−2", "above_valence_edge_in_hse06_ev": 3.87, "below_conduction_edge_in_hse06_ev": -0.08, "above_valence_edge_in_r2scan_ev": 3.0, "notes_on_hse06": ["Here it lies above the conduction edge, so charge −2 is at best metastable."]}], "vertical_levels": [{"from_charge": "+1", "to_charge": "0", "above_valence_edge_in_hse06_ev": 1.8, "below_conduction_edge_in_hse06_ev": 1.99}, {"from_charge": "−1", "to_charge": "0", "above_valence_edge_in_hse06_ev": 1.98, "below_conduction_edge_in_hse06_ev": 1.81}, {"from_charge": "−1", "to_charge": "−2", "above_valence_edge_in_hse06_ev": 4.34, "below_conduction_edge_in_hse06_ev": -0.55, "notes_on_hse06": ["Here it lies within the conduction band."]}, {"from_charge": "−2", "to_charge": "−1", "above_valence_edge_in_hse06_ev": 2.04, "below_conduction_edge_in_hse06_ev": 1.75}], "u_by_charge_in_hse06_ev": {"−1": -1.28}, "states_in_hse06": [{"charge": "+1", "unpaired_electrons": 1, "carriers": "on or beside the defect", "lowest_of_the_charges_tried_at_fermi_levels": "below 0.40 eV", "formation_energy_in_r2scan_ev": 1.13, "correction_included_in_hse06_ev": 0.25, "bonds_of_the_added_In": "O at 1.99, O at 2.04, O at 2.07, O at 2.20, O at 2.34 Å", "atoms_with_most_spin": [{"atom": "O81", "spin": 0.89, "from_the_added_atom_angstrom": 2.0, "bonds": "Ga at 1.90, In at 2.04 Å"}], "other_minima": [{"uncorrected_energy_over_this_in_hse06_ev": -0.33, "unpaired_electrons": 1, "carriers": "some trapped elsewhere in the film"}, {"uncorrected_energy_over_this_in_hse06_ev": -0.12, "unpaired_electrons": 1, "carriers": "some trapped elsewhere in the film"}, {"uncorrected_energy_over_this_in_hse06_ev": 0.48, "unpaired_electrons": 1}], "unpaired_electrons_tried_in_either_method": [1], "starts": {"HSE06": 4, "r²SCAN": 10}, "largest_force_ev_per_angstrom": 0.035, "relaxed_positions_of_atoms_that_moved_over_0.15_angstrom": {"Ga1": [9.28, 9.52, 7.73], "Ga10": [4.62, 8.48, 5.92], "Ga15": [6.59, 6.27, 4.68], "Ga17": [10.21, 1.09, 6.1], "Ga23": [4.13, 5.73, 6.83], "Ga24": [7.81, 9.25, 5.22], "Ga26": [1.13, 6.03, 5.61], "O44": [7.91, 7.43, 4.19], "O55": [2.97, 5.59, 5.4], "O59": [0.68, 1.25, 7.57], "O63": [10.33, 9.72, 6.2], "O64": [3.28, 4.55, 2.91], "O73": [5.48, 6.79, 6.06], "O75": [7.81, 4.19, 10.5], "O79": [10.54, 3.5, 9.55], "O81": [1.38, 5.03, 7.2], "O82": [8.38, 0.43, 6.37], "O84": [2.81, 2.65, 5.59], "O91": [0.63, 5.6, 3.82], "O94": [5.58, 1.44, 5.85], "O97": [2.85, 7.16, 2.23], "O99": [10.0, 2.94, 6.36], "In105": [0.94, 3.18, 7.95]}}, {"charge": "0", "unpaired_electrons": 0, "lowest_of_the_charges_tried_at_fermi_levels": "above 0.40 eV", "formation_energy_in_r2scan_ev": 0.94, "bonds_of_the_added_In": "O at 1.97, O at 2.00, O at 2.09, O at 2.25, O at 2.38 Å", "unpaired_electrons_tried_in_either_method": [0], "starts": {"HSE06": 2, "r²SCAN": 9}, "largest_force_ev_per_angstrom": 0.037, "relaxed_positions_of_atoms_that_moved_over_0.15_angstrom": {"Ga17": [10.27, 1.16, 6.14], "O59": [0.76, 1.39, 7.57], "O63": [10.42, 9.78, 6.24], "O79": [10.55, 3.48, 9.53], "O81": [1.65, 5.06, 7.23], "O84": [2.9, 2.66, 5.44], "O99": [10.05, 3.03, 6.32], "In105": [1.01, 3.34, 7.93]}}, {"charge": "−1", "unpaired_electrons": 1, "carriers": "on or beside the defect", "formation_energy_in_r2scan_ev": 4.49, "correction_included_in_hse06_ev": -0.03, "bonds_of_the_added_In": "O at 2.04, O at 2.11, O at 2.30, O at 2.36, Ga at 2.77 Å", "atoms_with_most_spin": [{"atom": "In105", "spin": 0.34}, {"atom": "Ga36", "spin": 0.15, "from_the_added_atom_angstrom": 2.8, "bonds": "O at 1.84, O at 1.87, O at 1.88, O at 1.95, In at 2.77 Å"}, {"atom": "O59", "spin": 0.11, "from_the_added_atom_angstrom": 2.7, "bonds": "Ga at 1.89, Ga at 1.95, Ga at 1.98 Å"}], "unpaired_electrons_tried_in_either_method": [1], "starts": {"HSE06": 1, "r²SCAN": 11}, "largest_force_ev_per_angstrom": 0.004, "relaxed_positions_of_atoms_that_moved_over_0.15_angstrom": {"Ga1": [9.46, 9.65, 7.73], "Ga10": [4.75, 8.27, 5.95], "Ga15": [6.59, 6.25, 4.71], "Ga17": [10.07, 1.07, 6.01], "Ga23": [3.41, 5.33, 7.01], "Ga24": [7.97, 9.24, 5.27], "Ga30": [4.53, 10.13, 8.7], "Ga35": [0.95, 9.01, 5.54], "Ga36": [1.91, 0.5, 7.86], "O44": [7.95, 7.4, 4.2], "O46": [2.04, 10.43, 6.04], "O50": [6.3, 0.15, 8.42], "O59": [-0.02, 0.66, 7.73], "O62": [8.05, 8.4, 6.96], "O63": [10.03, 9.5, 5.77], "O73": [5.5, 6.61, 6.09], "O78": [10.17, 7.95, 8.33], "O79": [10.56, 3.45, 9.51], "O82": [8.3, 0.49, 6.3], "O89": [3.63, 1.12, 8.3], "O90": [1.21, 8.93, 3.77], "O94": [5.51, 1.41, 5.83], "O97": [2.88, 7.17, 2.22], "O99": [10.02, 2.93, 6.37], "In105": [0.98, 3.11, 7.88]}}, {"charge": "−2", "unpaired_electrons": 0, "carriers": "on or beside the defect", "formation_energy_in_r2scan_ev": 6.94, "correction_included_in_hse06_ev": 0.23, "bonds_of_the_added_In": "O at 2.06, O at 2.15, O at 2.36, Ga at 2.53 Å", "unpaired_electrons_tried_in_either_method": [0, 2], "starts": {"HSE06": 1, "r²SCAN": 31}, "largest_force_ev_per_angstrom": 0.035, "relaxed_positions_of_atoms_that_moved_over_0.15_angstrom": {"Ga1": [9.42, 9.59, 7.77], "Ga10": [4.76, 8.27, 5.95], "Ga12": [6.8, 1.21, 7.09], "Ga15": [6.6, 6.25, 4.7], "Ga17": [10.03, 1.05, 6.02], "Ga23": [3.36, 5.33, 7.03], "Ga24": [8.0, 9.25, 5.26], "Ga30": [4.53, 10.15, 8.71], "Ga35": [0.92, 9.07, 5.54], "Ga36": [1.87, 0.69, 7.86], "O44": [7.95, 7.39, 4.18], "O46": [2.02, 10.47, 6.07], "O50": [6.33, 0.11, 8.41], "O58": [2.52, 3.2, 9.93], "O59": [-0.18, 0.51, 7.71], "O62": [8.04, 8.39, 6.97], "O63": [9.97, 9.46, 5.66], "O67": [3.6, 0.21, 3.82], "O73": [5.52, 6.62, 6.09], "O78": [10.17, 7.9, 8.33], "O81": [1.49, 5.01, 7.25], "O82": [8.22, 0.51, 6.19], "O84": [2.88, 2.74, 5.09], "O86": [1.37, 5.13, 0.84], "O89": [3.7, 1.15, 8.36], "O90": [1.22, 8.93, 3.77], "O94": [5.45, 1.4, 5.84], "O97": [2.91, 7.18, 2.22], "O99": [9.98, 2.91, 6.34], "O101": [8.69, 10.24, 9.35], "In105": [1.05, 3.08, 7.81]}}]}